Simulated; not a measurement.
{"formula": "Y5ZrSb6", "space_group": "C2/m", "property": "optical response and colour of a metal", "method": {"name": "r²SCAN+rVV10", "program": "dft", "known_error": "In our tests on 21 metals, its reflectance near 633 nm missed the measured one by 4 percentage points in the median, but by 19 to 28 in copper, TiN and AuAl₂, and in an earlier test by 38 in VN."}, "notes": ["The spectrum is that of independent particles, without local fields or spin–orbit coupling. The free electrons' damping isn't calculated, but taken as 0.1 eV. The transitions between bands are smeared by 0.1 eV, and their lifetimes, which would smooth peaks and dips, are left out.", "A reflectance is a flat surface's at normal incidence, and the colour is that of its mirror reflection in daylight. They and ε are means over polarisations. The film is free-standing and has that mean ε, and the sunlight is AM1.5G. The sphere is far smaller than the wavelength, and a value for a range is a mean over photon energy.", "The lowest plasmon is taken as the first energy at which ε₁ rises through zero with an ε₂ under 2, or under 5 if that zero is sharp. The strongest peak of energy loss can lie far higher. Over 8 eV ε₁ often grazes zero, so the plasmon can be many eV wide, and another zero could have counted. Its energy hasn't been tested against measurement."], "values": {"unscreened_plasma_energy_of_free_electrons_eV": 3.02, "least_unscreened_plasma_energy_over_polarisations_eV": 2.9, "polarisation_of_plasmon_and_onset": "none, as they are those of the mean ε", "lowest_plasmon_eV": 15.29, "interband_onset_eV": null, "reflectance_percent": {"450 nm": 40, "550 nm": 41, "633 nm": 42, "650 nm": 42}, "permittivity_at_633_nm": {"ε1": 9.0, "ε2": 14}, "interband_ε2": {"0.5 eV": 5.4, "0.75 eV": 6.9, "1 eV": 8.8, "1.25 eV": 9.0, "1.5 eV": 10, "2 eV": 14, "3 eV": 12, "5 eV": 10}, "colour_CIELAB": {"L*": 70, "a*": 0, "b*": 1, "C*": 1}, "sunlight_absorbed_by_an_opaque_piece_percent": 59, "daylight_through_a_10_nm_film_percent": 32, "width_of_hyperbolic_range_eV": 0.0, "absorption_of_a_small_sphere_in_water_um2_per_um3": {"400 to 700 nm": 13, "700 to 1350 nm": 5.3}, "mean_interband_ε2_from_800_to_2500_nm": 8.3}, "structure": {"cell": {"a": 7.48, "b": 12.967, "c": 7.485, "beta": 109.48}, "sites": [["Y", "2a", 0, 0, 0], ["Y", "4g", 0, 0.3297, 0], ["Y", "4h", 0, 0.1655, 0.5], ["Zr", "2d", 0, 0.5, 0.5], ["Sb", "4i", 0.2585, 0, 0.7471], ["Sb", "8j", 0.2432, 0.3376, 0.7435]], "relaxed_in": "r²SCAN+rVV10", "starting_structure": "a calculated one from the Alexandria database"}, "ground_state": {"method": "r²SCAN+rVV10", "program": "dft", "energy_above_hull_meV_per_atom": 22, "magnetic_order": "none"}, "notes_on_the_results": {"notes": ["The free electrons' plasma energy is 3.02 eV (3.1 at 38° from a, 3.0 at 19° from c and 2.9 along b). The mean ε₁ first rises through zero at 0.72 eV, but with an ε₂ of 9.0 that is too damped to count as a plasmon. The lowest zero that is sharp, or has little loss, is the plasmon at 15.29 eV.", "Up to 8 eV, the mean ε₂ of the transitions between bands has local peaks of 13 at 2.0 eV and 7.7 at 7.1 eV. It is already over 1 at 0.3 eV, the lowest energy that is looked at, so no onset is given. A clear window, in which it stays under 1 just above the plasmon, is looked for only where the plasmon lies under 5 eV.", "Between 0.5 and 5 eV, a small sphere of it in water absorbs with its most prominent peak at 0.68 eV, where its cross-section for each volume is 7.8 μm² per μm³ and ε is −3.5 + 9.1i for the polarisation that absorbs most. By 5 eV that cross-section has risen further, to 48. The sphere's plasmon needs ε₁ near −3.5 and a small ε₂.", "From 4.81 eV to 5.02 eV, ε₁ is negative for one polarisation and positive for another. But to count as hyperbolic it has to be larger in size than ε₂ in both, and no such range is 0.05 eV wide. Within that stretch it comes nearest at 4.92 eV, where ε is −0.49 + 10i at 19° from c and 0.49 + 10i at 38° from a."]}, "run_times": {"this_property": ["r²SCAN+rVV10 single point with independent-particle optics (12 atoms, 192 k-points, 48-point k-mesh for the optics, 204 bands, k·p interpolation between the k-points): 61 s on 16 vCPUs (AMD EPYC)."]}}